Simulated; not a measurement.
{"formula": "NaFeMo2O8", "space_group": "C2/c", "property": "surface energy and band edges", "of": {"face": "(1 0 0)", "termination": "O, with MoO at 1.72 Å and O at 2.43 Å beneath it as cut"}, "method": {"name": "r²SCAN+U (U = 2.5 eV on Fe and 2.7 eV on Mo) on a slab, with HSE06 for the band edges that are marked so", "program": "dft", "known_error": "Magnets with a gap are untested, and on ten faces of other crystals ionisation energies were on average 0.8 eV too low in r²SCAN and 0.4 eV off in HSE06, and up to 1.7 and 1.1 too low. No slab in those tests had a U."}, "notes": ["The slab was started in the crystal's magnetic order, and no other was tried at the face.", "The band edges are the crystal's own, and leave out the face's states in the gap.", "The moments are sizes, for each element's outermost atoms, however deep those lie. Each is within a sphere whose radius is about 0.4 of its atom's shortest bond, so a change in that bond at the face changes the value by that alone.", "The cut isn't flat, but goes round some atoms.", "The cut breaks 5.6 Fe–O (1.98 Å) and 5.6 Na–O (2.68 Å) bonds per nm², for the two new faces together.", "With a U, the d or f electrons at a face may have several states, and no other was sought.", "The slab is bare and stoichiometric. A learned potential (PET-OMat) chose its cut and starting positions, from which r²SCAN+U relaxed it, with its middle held. A reconstruction may have been missed.", "The remaining notes are on the crystal's structure and ground state.", "In our tests on oxides, the gap in r²SCAN with a U missed measured ones by 0.5 eV on average, and was about as often too wide as too narrow.", "r²SCAN+U can choose the wrong magnetic order, or give one to a crystal that really has none."], "values": {"surface_energy_J_per_m2": 0.58, "ionisation_energy_eV": 9.69, "electron_affinity_eV": 6.88, "ionisation_energy_hse06_eV": 10.5, "electron_affinity_hse06_eV": 6.73, "gap_at_face_eV": 2.08, "filled_surface_states_above_valence_top_eV": 0.73, "tensile_surface_stress_averaged_over_directions_N_per_m": -0.3, "outer_atoms_move_out_from_slab_middle_A": {"O": -0.1}, "moment_within_spheres_of_topmost_atoms_μB": {"Fe": 3.86}, "their_moment_within_spheres_in_the_crystal_μB": {"Fe": 4.02}}, "structure": {"cell": {"a": 9.894, "b": 5.265, "c": 13.617, "beta": 91.03}, "sites": [["Na", "4e", 0, 0.0755, 0.25], ["Fe", "4a", 0, 0, 0], ["Mo", "8f", 0.1778, 0.4644, 0.6194], ["O", "8f", 0.0792, 0.1773, 0.6182], ["O", "8f", 0.103, 0.317, 0.0369], ["O", "8f", 0.1512, 0.1002, 0.4148], ["O", "8f", 0.1723, 0.3976, 0.2339]], "relaxed_in": "r²SCAN+U (U = 2.5 eV on Fe and 2.7 eV on Mo)", "starting_structure": "a calculated one from the Materials Project", "slab": {"atoms": 288, "thickness_A": 29.7, "surface_cell": {"a": 10.53, "b": 14.6, "gamma": 68.9}}}, "ground_state": {"method": "r²SCAN+U", "program": "dft", "energy_above_hull_meV_per_atom": 2, "magnetic_order": "antiferromagnetic"}, "run_times": {"this_property": ["The learned potential PET-OMat, first guess at the structure, which DFT may not use (96 atoms): 17 s on 4 vCPUs (Intel Xeon).", "The learned potential PET-OMat, screening and relaxations of candidate slabs, 6 runs: from 9 s (at most 96 atoms) to 21 min (at most 200 atoms, 8 faces) on 16 vCPUs (AMD EPYC), summing to 42 min.", "r²SCAN+U relaxation in a fixed cell, 3 runs (spin-polarised, cell with vacuum): from 2.9 min (96 atoms, 4 k-points, 8 steps) to 7.1 min (192 atoms, 4 k-points, 7 steps) on 16 vCPUs (AMD EPYC), summing to 15 min.", "r²SCAN+U relaxation in a fixed cell, 2 runs (288 atoms, spin-polarised, cell with vacuum): 6.3 min (2 k-points, 7 steps) and 7.3 min (4 k-points, 6 steps) on 32 vCPUs (AMD EPYC).", "r²SCAN+U single point, 10 runs (spin-polarised): from 29 s (96 atoms, 2×2×2 k-mesh) to 7.5 min (288 atoms, 4 k-points, cell with vacuum) on 16 vCPUs, summing to 27 min.", "r²SCAN+U single point with band energies, 3 runs (spin-polarised): from 29 s (96 atoms, 9 k-points, bands at 1 k-point) to 19 min (288 atoms, 4 k-points, bands at 14 k-points, cell with vacuum) on 16 vCPUs (AMD EPYC), summing to 37 min.", "HSE06 single point with band energies (96 atoms, 3 k-points, bands at 1 k-point, spin-polarised): 1.9 min on 32 vCPUs (AMD EPYC).", "HSE06 single point (192 atoms, 2 k-points, spin-polarised, cell with vacuum): 15 min on 16 vCPUs (AMD EPYC).", "HSE06 single point, out of memory (192 atoms, 2 k-points, spin-polarised, cell with vacuum): 49 s on 16 vCPUs (Intel Xeon).", "Together these used 45 vCPU-hours.", "These runs were for 3 cuts of its faces together."]}}